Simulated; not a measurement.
{"formula": "Cs", "space_group": "Im-3m", "property": "relaxed structure and ground state", "method": {"name": "LAK", "program": "VASP 6.6.1", "in_general": "The crystal is relaxed with density functional theory in VASP, a plane-wave PAW code, using LAK, a meta-GGA functional, with spin. DFT starts from a learned potential's guess (PET-MAD or PET-OMat) where that lies near the starting structure, and from the starting structure too where the guess goes far. A few collinear magnetic orders are tried wherever a moment survives, and the relaxation keeps the starting symmetry unless such an order lowers it. All this is at 0 K, for perfectly ordered crystals, without zero-point energy, spin–orbit coupling, a Hubbard U or long-range dispersion forces. VASP gives the energies, forces and stresses, and our own optimiser moves the atoms and the cell, with the stress corrected for the finite cutoff."}, "notes": ["This is the lowest state found from two collinear starts."], "caution": "Some of these results are doubtful; see the notes after them.", "values": {"volume_Å3_per_atom": 116.68, "density_g_per_cm3": 1.89, "formation_energy_eV_per_atom": -0.004, "band_gap_eV": 0.0, "magnetic_order": "ferromagnetic", "net_spin_moment_μB_per_formula_unit": 0.21, "largest_atomic_spin_moment_μB": 0.09}, "structure": {"cell": {"a": 6.157}, "sites": [["Cs", "2a", 0, 0, 0]], "relaxed_in": "LAK", "starting_structure": "a measured one from the Crystallography Open Database", "before_relaxation": {"space_group": "Im-3m", "cell": {"a": 6.067}, "sites": [["Cs", "2a", 0, 0, 0]]}}, "measured": ["Measured at 78 K: a = 6.067 Å (Barrett, Acta Crystallographica, 1956; COD 9011011). The relaxed volume is 4.5% larger."], "notes_on_the_results": {"notes": ["Relaxed Cs: space group Im-3m, 1 atom in the primitive cell, 116.68 Å³ per atom, 1.89 g/cm³", "Neighbours: Cs has 8 Cs at 5.33 Å [cube].", "Formation energy: −0.004 eV per atom, from bcc Cs (space group Im-3m).", "Magnetism: ferromagnetic, with a net moment of 0.21 μB per formula unit (μ₀M = 0.021 T). The moments within atomic spheres, whose radii are about 0.4 of each atom's shortest bond and so grow with it, are Cs 0.09 μB. DFT often gives a metal weak moments that the real one lacks, so these may not be real.", "Band gap (LAK): none, so it is a metal. The density of states at the Fermi level, averaged over about 0.1 eV, is 1.18 per eV per atom. Its spin polarisation is 15%, in favour of the majority spin."]}, "run_times": {"this_calculation": ["VASP, LAK single point, 4 runs (1 atom, light settings): from 23 s (7×7×7 k-mesh) to 51 s (7×7×7 k-mesh, spin-polarised) on 4 vCPUs (Intel Xeon), summing to 2.4 min.", "The learned potential PET-OMat, finite-difference Hessian to precondition DFT's relaxation, 3 runs (1 atom): 7 to 9 s each on 4 vCPUs (AMD EPYC), summing to 25 s.", "VASP, LAK relaxation, 3 runs (1 atom, spin-polarised, 3 steps): from 3.3 min (8×8×8 k-mesh) to 4.8 min (10×10×10 k-mesh) on 4 vCPUs (Intel Xeon), summing to 13 min.", "VASP, LAK single point with band energies (1 atom, 10×10×10 k-mesh, bands at 50 k-points, spin-polarised): 3.3 min on 4 vCPUs (Intel Xeon).", "Together these used 75 vCPU-minutes."]}}